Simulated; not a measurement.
{"material": "amorphous Al₃₉Zn₃₅In₂₆ oxide", "family": "amorphous oxide semiconductors", "design": {"base": "In", "second": "Al", "second_percent": 39, "third": "Zn", "third_percent": 35, "fourth": null, "fourth_percent": 0}, "nominal_atomic_percent": {"Al": 16.77, "In": 11.18, "O": 56.99, "Zn": 15.05}, "method": "One cell of this glass, which learned potentials quenched from the melt and DFT then relaxed. One cell's values scatter about the glass's. Springs kept the hot anions from pairing. So fast a quench leaves more disorder than a real glass has, and the composition may really crystallise or unmix. VASP then calculated the cells in r²SCAN+rVV10 at one k-point, without spin. A learned potential proposes how the ions follow a strain or a field, and directions in which it slides are pinned. That can leave one cell's modulus a fifth too high. The moduli are Voigt's averages, an upper bound. Neighbours are counted within 1.32 times the cation's usual distance to its three nearest anions, and their means are over the cations. The mean bond length averages each kind of bond's median. The formation energy is from the elements' crystals and molecules, with no correction. The electrons' responses are plain r²SCAN's. The spectrum is of independent electrons on a finer mesh, with the empty bands raised by HSE06's shift. Tauc's line is fitted where α is 30,000 to 200,000 per cm, and no gap is given where it ends well below the cells' lowest transitions. The index is at 633 nm, from ε∞ in a finite field, with that spectrum's dispersion.", "check_against_measurements": {"summary": "Against measurements on dense films and bulk glasses of oxides and oxynitrides, this method's mean error, and its root-mean-square error in a change, were: density 1% low and 5% (45 cases); Young's modulus 18% low and 21% (29 cases); index 1% high and 3% (34 cases); dielectric constant κ 3% low and 37% (76 cases); Tauc gap 13% low and 23% (31 cases, and 1 with no value). Over amorphous materials of all sorts, they were 1% high and 2% for 50 bond lengths, and 1% high and 13% for 53 coordination numbers. No formation energy or thermal conductivity was compared.", "properties": {"density": {"bar": "met", "least_change_taken_as_resolved": "12%"}, "Young's modulus": {"bar": "missed, with an error in a change of 21% (23% among films), against a bar of 11% and 64% for predicting no change", "least_change_taken_as_resolved": "26%"}, "refractive index": {"bar": "missed, with an error in a change of 4.1% among films, against a bar of 3.5% and 19% for predicting no change", "least_change_taken_as_resolved": "7%"}, "dielectric constant κ": {"bar": "missed, with an error in a change of 37% (45% among films), against a bar of 15% and 90% for predicting no change", "least_change_taken_as_resolved": "57%"}, "mean bond length": {"bar": "missed, with an error in a change of 2.7% among films, against a bar of 2% and 22% for predicting no change", "least_change_taken_as_resolved": "4%"}, "mean coordination number": {"bar": "missed, with an error in a change of 13% (15% among films), against a bar of 10% and 69% for predicting no change", "least_change_taken_as_resolved": "17%"}}}, "atoms_in_the_cell": {"Al": 17, "In": 11, "O": 57, "Zn": 15}, "density_g_per_cm3": 4.943, "youngs_modulus_gpa": 103.449, "mean_coordination": 4.605, "mean_bond_length_angstrom": 1.957, "formation_energy_ev_per_atom": -2.309, "static_dielectric_constant": 11.986, "refractive_index": 1.884, "bulk_modulus_gpa": 95.912, "shear_modulus_gpa": 39.178, "electronic_dielectric_constant": 3.43, "hse06_gap_between_levels_at_gamma_ev": 3.076, "failures": [], "structure_from_the_learned_potential": {"cubic_cell_side_angstrom": 10.703, "positions_angstrom": {"Al": [[4.334, 6.287, 8.383], [6.516, 3.801, 5.39], [3.225, 0.644, 4.652], [4.808, 1.219, 9.59], [7.747, 1.388, 3.593], [5.639, 4.342, 2.051], [1.497, 6.627, 1.67], [8.872, 10.474, 5.927], [4.527, 8.466, 5.008], [0.801, 10.628, 6.654], [9.404, 6.599, 1.563], [7.365, 5.949, 7.245], [9.853, 7.626, 6.305], [1.135, 10.038, 9.893], [6.045, 3.908, 8.962], [2.243, 7.547, 6.379], [3.765, 8.284, 0.268]], "In": [[2.455, 2.017, 1.222], [9.905, 3.717, 2.236], [3.866, 2.963, 6.887], [9.759, 8.942, 3.315], [3.461, 5.143, 4.0], [6.556, 9.388, 2.637], [7.623, 2.095, 0.528], [9.584, 2.968, 6.152], [6.364, 8.82, 7.803], [6.453, 6.756, 0.278], [7.369, 6.503, 3.865]], "O": [[2.61, 4.007, 5.6], [8.92, 5.455, 2.869], [6.097, 8.15, 4.304], [0.379, 3.338, 7.579], [7.714, 2.506, 5.025], [6.174, 0.489, 3.663], [2.276, 6.134, 0.076], [10.497, 3.91, 4.595], [6.27, 2.229, 9.517], [6.538, 2.79, 2.218], [5.339, 8.73, 1.051], [5.431, 4.356, 4.115], [9.945, 1.018, 6.434], [9.014, 1.797, 2.438], [0.67, 6.705, 6.179], [4.312, 4.542, 8.701], [9.207, 3.324, 0.163], [4.461, 1.421, 5.624], [2.091, 3.227, 10.238], [10.162, 9.33, 6.324], [0.026, 5.756, 8.927], [7.326, 0.123, 1.112], [8.591, 7.216, 7.434], [0.935, 2.593, 2.551], [3.477, 7.074, 5.201], [1.753, 1.041, 5.551], [8.149, 8.014, 2.268], [4.627, 7.133, 9.894], [5.866, 3.523, 7.0], [2.06, 9.255, 6.716], [4.296, 1.253, 0.557], [9.33, 7.342, 4.66], [5.266, 10.301, 9.043], [1.059, 0.427, 0.566], [2.748, 7.991, 1.682], [0.665, 10.189, 3.386], [3.522, 1.548, 8.4], [0.047, 7.709, 1.914], [0.098, 5.371, 1.206], [2.75, 9.212, 9.814], [3.85, 4.209, 1.942], [7.542, 5.256, 5.641], [7.372, 10.301, 6.741], [2.7, 6.684, 7.858], [5.789, 6.732, 7.456], [6.147, 6.028, 2.224], [3.256, 1.51, 3.135], [1.684, 5.928, 3.302], [0.112, 8.633, 9.618], [5.866, 4.599, 0.069], [4.791, 9.318, 6.54], [8.546, 6.414, 0.039], [7.288, 8.374, 9.588], [8.561, 10.513, 4.194], [3.625, 9.701, 4.131], [1.04, 0.316, 8.411], [7.558, 4.765, 8.515]], "Zn": [[9.099, 4.82, 9.674], [1.477, 2.151, 8.724], [0.879, 4.662, 10.307], [3.672, 4.672, 0.002], [2.225, 9.331, 2.836], [3.43, 10.036, 7.989], [1.433, 2.742, 4.489], [1.42, 7.236, 9.361], [10.678, 5.824, 4.228], [5.034, 1.494, 2.385], [5.918, 0.297, 5.757], [0.989, 5.099, 7.302], [6.441, 9.851, 10.505], [9.14, 7.807, 9.402], [0.003, 0.834, 2.176]]}}, "structure_relaxed_by_dft": {"cubic_cell_side_angstrom": 10.668, "positions_angstrom": {"Al": [[4.327, 6.264, 8.342], [6.449, 3.746, 5.38], [3.231, 0.652, 4.652], [4.793, 1.199, 9.554], [7.68, 1.418, 3.526], [5.609, 4.285, 2.048], [1.512, 6.615, 1.668], [8.843, 10.457, 5.867], [4.528, 8.437, 4.988], [0.786, 10.612, 6.635], [9.386, 6.583, 1.534], [7.337, 5.921, 7.199], [9.821, 7.603, 6.273], [1.136, 10.015, 9.893], [6.042, 3.882, 8.926], [2.235, 7.534, 6.345], [3.758, 8.227, 0.27]], "In": [[2.466, 2.101, 1.25], [9.89, 3.71, 2.176], [3.823, 2.944, 6.905], [9.73, 8.915, 3.297], [3.429, 5.123, 4.028], [6.549, 9.348, 2.646], [7.596, 2.102, 0.506], [9.446, 2.987, 6.192], [6.361, 8.795, 7.767], [6.454, 6.722, 0.3], [7.352, 6.452, 3.849]], "O": [[2.532, 4.071, 5.708], [8.901, 5.425, 2.833], [6.105, 8.107, 4.311], [0.266, 3.337, 7.627], [7.642, 2.46, 5.018], [6.137, 0.472, 3.655], [2.311, 6.154, 0.074], [10.42, 3.912, 4.665], [6.262, 2.202, 9.47], [6.547, 2.755, 2.257], [5.332, 8.675, 1.062], [5.354, 4.301, 4.117], [9.925, 1.04, 6.343], [9.002, 1.807, 2.424], [0.672, 6.695, 6.118], [4.309, 4.525, 8.69], [9.198, 3.296, 0.116], [4.467, 1.472, 5.59], [2.078, 3.233, 10.19], [10.128, 9.308, 6.278], [0.063, 5.768, 8.823], [7.298, 0.14, 1.128], [8.542, 7.202, 7.388], [0.943, 2.633, 2.591], [3.473, 7.047, 5.176], [1.785, 1.07, 5.581], [8.123, 7.969, 2.223], [4.64, 7.089, 9.859], [5.833, 3.505, 7.0], [2.04, 9.236, 6.699], [4.284, 1.272, 0.55], [9.265, 7.319, 4.639], [5.259, 10.252, 9.018], [1.111, 0.433, 0.616], [2.754, 7.975, 1.701], [0.663, 10.166, 3.43], [3.493, 1.506, 8.379], [0.062, 7.688, 1.924], [0.122, 5.37, 1.168], [2.741, 9.167, 9.782], [3.82, 4.125, 1.913], [7.512, 5.187, 5.61], [7.364, 10.284, 6.721], [2.704, 6.669, 7.815], [5.767, 6.702, 7.4], [6.099, 5.975, 2.24], [3.229, 1.462, 3.114], [1.681, 5.866, 3.282], [0.098, 8.617, 9.625], [5.895, 4.544, 0.081], [4.784, 9.296, 6.515], [8.528, 6.364, 0.018], [7.266, 8.337, 9.556], [8.506, 10.472, 4.134], [3.63, 9.677, 4.126], [0.98, 0.313, 8.404], [7.551, 4.733, 8.458]], "Zn": [[9.12, 4.794, 9.578], [1.378, 2.143, 8.735], [0.917, 4.707, 10.214], [3.685, 4.67, 10.66], [2.236, 9.378, 2.791], [3.425, 10.006, 7.955], [1.352, 2.735, 4.555], [1.432, 7.248, 9.299], [10.635, 5.794, 4.214], [5.01, 1.434, 2.37], [5.914, 0.324, 5.731], [1.052, 5.022, 7.179], [6.438, 9.811, 10.485], [9.115, 7.775, 9.359], [0.026, 0.85, 2.214]]}}, "run_times": ["melt and quench on the learned potential PET-MAD-S 1.6, 6 runs (100 atoms): 3,925 to 9,068 s each on 4 vCPUs (AMD EPYC, Intel Xeon).", "r²SCAN+rVV10 relaxation in VASP, 6 runs (100 atoms): 503 to 1,659 s each on 16 vCPUs (AMD EPYC, Intel Xeon).", "r²SCAN response to a field in VASP, 4 runs (100 atoms): 1,239 to 2,179 s each on 16 vCPUs (AMD EPYC, Intel Xeon).", "r²SCAN+rVV10 force constants in VASP, 4 runs (100 atoms): 1,021 to 1,356 s each on 16 vCPUs (Intel Xeon).", "r²SCAN+rVV10 elastic constants in VASP, 6 runs (100 atoms): 1,748 to 3,411 s each on 16 vCPUs (AMD EPYC, Intel Xeon).", "HSE06 levels in VASP, 4 runs (100 atoms): 156 to 264 s each on 16 vCPUs (AMD EPYC, Intel Xeon).", "r²SCAN optical spectrum in VASP, 4 runs (100 atoms): 1,050 to 2,049 s each on 16 vCPUs (AMD EPYC, Intel Xeon)."]}